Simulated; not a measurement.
{"formula": "Sc5Si2Se2", "space_group": "Cmce", "property": "Bader charges", "method": {"name": "r²SCAN, with Bader's analysis of the density", "program": "our DFT code", "known_error": "In our tests on over 100 crystals, our DFT code's and VASP's mean charges of an element differed by 0.01 e in the median, and by about 0.3 e at most, in perchlorates, where our DFT code's match a calculation with all the electrons."}, "notes": ["Sites are numbered by element in the order of the structure's list, and are given only where an element's atoms differ by 0.05 e or more.", "A Bader charge is not an oxidation state: in a salt it's usually smaller, and in an alloy it also counts how the atoms share the space.", "Our own script averages the atoms' charges, and gives any maximum of the density on a bond between two like atoms of a non-metal or metalloid to those atoms.", "Electrons between the atoms, as in an electride, count as an atom's unless the density has a maximum there."], "caution": "The crystal's structure or ground state is in some doubt; see the notes after the results.", "structure": {"cell": {"a": 13.69, "b": 7.127, "c": 7.119}, "sites": [["Sc", "4a", 0, 0, 0], ["Sc", "16g", 0.1313, 0.1669, 0.3329], ["Si", "8f", 0, 0.127, 0.6258], ["Se", "8d", 0.2037, 0, 0]], "relaxed_in": "r²SCAN", "starting_structure": "a calculated one from the Alexandria database"}, "values": {"mean_charges_e": {"Sc": 1.43, "Si": -2.0, "Se": -1.58}, "charges_of_unlike_sites_e": {"Sc1": 1.35, "Sc2": 1.45}, "mean_basin_volumes_Å3": {"Sc": 12.1, "Si": 27.0, "Se": 29.7}}, "ground_state": {"method": "r²SCAN", "program": "our DFT code", "energy_above_hull_meV_per_atom": 34, "magnetic_order": "ferromagnetic"}, "notes_on_the_results": {"notes": ["The remaining notes are on the crystal's structure and ground state.", "DFT often gives a metal weak moments that the real one lacks, so this one's may not be real."]}, "run_times": {"this_property": ["Our DFT code, r²SCAN single point with Bader charges (18 atoms, 256 k-points, spin-polarised): 65 s on 16 vCPUs (AMD EPYC)."]}}